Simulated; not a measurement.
{"formula": "Sb2Se3", "space_group": "Pnma", "property": "a dopant's or impurity's charge states, levels and formation energy", "of": {"defect": "interstitial Si"}, "series": ["Guests between the atoms in Sb2Se3 (Pnma)", "Si between the atoms in different crystals"], "results": {"r²SCAN+rVV10": {"method": {"name": "r²SCAN+rVV10 supercell at one k-point, searched from several starting structures in PBEsol, with more supplied afterwards, corrected for its size, and set against HSE06's band edges, with the energies of the states that are stable or nearly so from a larger supercell of 120 atoms at four k-points", "program": "VASP 6.6.1 for the supercells and the alignment of the band edges, and our DFT code for the host's permittivities, gap in HSE06 and competing phases, with our own scripts for the search, the relaxations and the size correction", "known_error": "As it's run here, against 10 measured levels of interstitials (all in Si or Ge), this method was 0.08 eV off on average, or 7% of the gap (18% at worst), where guessing mid-gap is 27% off. Any that it didn't find in the gap (2) count as at its edge. That passed our mark. The tests of the method as it's run here weren't blind: the calculation, and our rules for which values count, were refined after results on those cases had been seen, though nothing was fitted to them. Formation energies were checked only for 8 interstitial 3d metals in Si, and were 0.43 eV (16%) from measured ones on average, and mostly too low.", "formation_energies": "They are VASP's, all lowered by 0.04 eV, which is our DFT code's difference from it on single points at a charge of +2, each with its own elements. That is because VASP's PAW files here are lighter."}, "values": {"host_band_gap_in_HSE06_eV": 1.41, "stable_charges": [4, 2, -1], "further_charges_may_be_stable": true, "transition_levels": [{"charges": "+4/+2", "above_valence_band_eV": 0.44, "below_conduction_band_eV": 0.97}, {"charges": "+2/-1", "above_valence_band_eV": 1.28, "below_conduction_band_eV": 0.13}], "formation_energy_with_fermi_level_at_valence_band_top_eV": {"+4": -1.68, "+3": -0.98, "+2": -0.81, "0": 1.84, "-1": 3.04}, "formation_energy_with_fermi_level_in_mid_gap_eV": 0.61, "growth_for_these_energies": {"favours_the_defect": "most", "chemical_potentials_from_elements_at_0_K_eV": {"Si": -0.54}, "in_equilibrium_with": ["elemental Sb", "solid SiSe₂ (structure by analogy)"]}, "unpaired_electrons": {"+4": 0, "+2": 0, "-1": 1}, "capture_of_a_carrier": {"check_of_the_relaxation_energy": {"method": "r²SCAN+rVV10 in VASP, on its own structures, corrected for each cell's size"}, "charge_before": 4, "captures": "electron", "zero_phonon_line_eV": 0.71, "mean_phonon_energy_meV": 12, "huang_rhys_factor": 19.0, "classical_barrier_to_nonradiative_capture_eV": 0.26, "emission_width_at_300_K_eV": 0.26}}, "bader_charges": {"method": "Bader's partition of r²SCAN+rVV10's density in our DFT code, on VASP's structures and spins, in units of e. They are usually much smaller than formal charges.", "by_the_cell's_charge": {"+4": {"guest": 2.22, "nearest_neighbours": [{"element": "Se", "count": 4, "mean_charge": -0.9, "in_the_perfect_crystal": -0.66}]}, "+2": {"guest": 1.64, "nearest_neighbours": [{"element": "Sb", "count": 1, "mean_charge": 0.69, "in_the_perfect_crystal": 1.01}, {"element": "Se", "count": 3, "mean_charge": -0.88, "in_the_perfect_crystal": -0.67}]}, "−1": {"guest": 0.55, "nearest_neighbours": [{"element": "Sb", "count": 3, "mean_charge": 0.76, "in_the_perfect_crystal": 1.0}, {"element": "Se", "count": 1, "mean_charge": -0.93, "in_the_perfect_crystal": -0.69}]}}}, "second_code": {"method": "Our DFT code repeated the stable states in r²SCAN+rVV10 as single points on VASP's structures and spins, with its own PAW files and its own energies of the elements. It then searched each for a lower electronic state, with the spin free and the atoms held. The structures, the band edges, any change in a larger supercell and any hydrogen-like estimate are taken from the first calculation, so those aren't checked.", "levels_above_valence_band": {"(+4/+2)": {"VASP_eV": 0.44, "dft_eV": 0.44, "difference_as_percent_of_the_gap": -0.1}, "(+2/−1)": {"VASP_eV": 1.28, "dft_eV": 1.29, "difference_as_percent_of_the_gap": 0.8}}, "formation_energy_from_the_elements_in_mid_gap": {"VASP_eV": 0.1, "dft_eV": 0.06, "difference_as_percent": -38.5}, "search_by_charge": {"+4": "It found no state more than 0.05 eV lower.", "+2": "It found no state more than 0.05 eV lower.", "−1": "It found no state more than 0.05 eV lower."}}}, "HSE06": {"method": {"name": "HSE06 supercell at one k-point, with the atoms relaxed from where r²SCAN+rVV10 left them after a search in PBEsol, and from the structures that were supplied afterwards, and corrected for its size, with r²SCAN+rVV10's changes of energy in a larger supercell of 120 atoms at four k-points", "program": "Our DFT code, after the semilocal runs in VASP 6.6.1, with our own scripts for the search, the relaxations and the size correction", "known_error": "As it's run here, against 9 measured levels of interstitials (all in Si or Ge), this method was 0.13 eV off on average, or 12% of the gap (28% at worst), where guessing mid-gap is 26% off. Any that it didn't find in the gap (2) count as at its edge. That missed our pass mark, since it lacked over a fifth of the levels. It gave no value for 1 more. The tests of the method as it's run here weren't blind: the calculation, and our rules for which values count, were refined after results on those cases had been seen, though nothing was fitted to them."}, "values": {"host_band_gap_eV": 1.44, "stable_charges": [4, 2, -1], "further_charges_may_be_stable": true, "transition_levels": [{"charges": "+4/+2", "above_valence_band_eV": 0.45, "below_conduction_band_eV": 1.0}, {"charges": "+2/-1", "above_valence_band_eV": 1.38, "below_conduction_band_eV": 0.06}]}}, "DD-RSH-CAM": {"method": {"name": "DD-RSH-CAM supercell at one k-point, with the atoms relaxed from where r²SCAN+rVV10 left them after a search in PBEsol, and from the structures that were supplied afterwards, and corrected for its size, with r²SCAN+rVV10's changes of energy in a larger supercell of 120 atoms at four k-points", "program": "Our DFT code, after the semilocal runs in VASP 6.6.1, with our own scripts for the search, the relaxations and the size correction", "known_error": "As it's run here, against 9 measured levels of interstitials (all in Si or Ge), this method was 0.23 eV off on average, or 20% of the gap (54% at worst), and mostly too high, where guessing mid-gap is 26% off. Any that it didn't find in the gap (2) count as at its edge. That missed our pass mark, since it lacked over a fifth of the levels. It gave no value for 1 more. The tests of the method as it's run here weren't blind: the calculation, and our rules for which values count, were refined after results on those cases had been seen, though nothing was fitted to them."}, "values": {"host_band_gap_eV": 1.37, "stable_charges": [4, 2, -1], "further_charges_may_be_stable": true, "transition_levels": [{"charges": "+4/+2", "above_valence_band_eV": 0.42, "below_conduction_band_eV": 0.95}, {"charges": "+2/-1", "above_valence_band_eV": 1.32, "below_conduction_band_eV": 0.05}]}}}, "formation_energy_from_the_elements_in_mid_gap": {"about": "The guest comes from its element at 0 K, and any atom that it replaces returns to its own, so no compound limits their chemical potentials. The Fermi level is in the middle of HSE06's gap, and each method has its own lowest charge there. The elements have r²SCAN's structures and magnetic orders in each method, but for weak moments and moves worth under 0.05 eV, and any change that r²SCAN found in a larger supercell is added in each. Unless it's noted otherwise, the r²SCAN and rev-vdW-DF2 values are VASP's, shifted by our DFT code's difference from it on single points in r²SCAN. The HSE06 value comes from the same code and supercells as its levels, with no dispersion forces. The rev-vdW-DF2 value comes from single points in VASP on r²SCAN's structures and spins, at each charge within 0.5 eV of the lowest in r²SCAN. HSE06's and rev-vdW-DF2's formation energies haven't been checked against measurements.", "r²SCAN+rVV10": {"program": "VASP, shifted towards our DFT code", "charge": 2, "energy_eV": 0.06}, "HSE06": {"program": "our DFT code", "charge": 2, "energy_eV": 0.07, "by_charge_with_fermi_level_at_valence_band_top_eV": {"+4": -2.27, "+2": -1.38, "−1": 2.76}}, "rev-vdW-DF2": {"program": "VASP, shifted towards our DFT code", "charge": 2, "energy_eV": 0.08}, "agreement": {"on_the_sign": "too near zero to tell", "spread_eV": 0.02}}, "explaining_quantities": {"about": "These are for the first supercell, and the charges that came out stable, except those whose energy is only an estimate. Each functional relaxes from the last one's structure, and stops once it's predicted to gain under 8 meV more (16 in r²SCAN, after its first step), so distances may be a few hundredths of an Å off its own minimum, or still the last one's. One k-point can split bonds that should be equal, by as much as 6% for a soft centre in a narrow gap, and so a splitting of that size doesn't show a real distortion. A guest's move off its site may be false too. Orbitals are Kohn–Sham ones at the supercell's one k-point, which misses the band edges, and count from that functional's own valence-band top with no correction for the cell's charge, so they aren't transition levels. The nearest atoms needn't all be bonded.", "host_band_edges_on_r²SCAN+rVV10's_structure_with_the_mean_potentials_aligned": {"r²SCAN+rVV10": {"valence_band_top_eV": 0.0, "conduction_band_bottom_eV": 1.09}, "HSE06": {"valence_band_top_eV": -0.21, "conduction_band_bottom_eV": 1.21}}, "host_static_permittivity_in_r²SCAN_principal_values": [12.8, 101.4, 108.6], "r²SCAN+rVV10": {"moments_and_shares": "within VASP's atomic spheres", "by_charge": {"+4": {"nearest_atoms_Å": {"Se": [2.23, 2.29, 2.29, 2.3]}, "largest_move_of_a_host_atom_Å": 0.51, "the_cell's_moment_μB": 0, "highest_filled_orbital": {"eV": -0.08, "percent_on_the_guest": 0}, "lowest_empty_orbital": {"eV": 0.71, "percent_on_the_guest": 2}}, "+2": {"nearest_atoms_Å": {"Se": [2.27, 2.3, 2.33], "Sb": [2.58]}, "largest_move_of_a_host_atom_Å": 1.72, "the_cell's_moment_μB": 0, "highest_filled_orbital": {"eV": -0.12, "percent_on_the_guest": 0}, "lowest_empty_orbital": {"eV": 1.2, "percent_on_the_guest": 1}}, "-1": {"nearest_atoms_Å": {"Se": [2.22], "Sb": [2.58, 2.66, 2.66]}, "largest_move_of_a_host_atom_Å": 1.5, "the_cell's_moment_μB": 1, "moment_on_the_guest_μB": 0.08, "highest_filled_orbital": {"eV": 0.42, "percent_on_the_guest": 9}, "lowest_empty_orbital": {"eV": 0.65, "percent_on_the_guest": 10}}}}, "HSE06": {"moments_and_shares": "Hirshfeld's and Voronoi's, in our DFT code", "by_charge": {"+4": {"nearest_atoms_Å": {"Se": [2.22, 2.28, 2.28, 2.29]}, "largest_move_of_a_host_atom_Å": 0.5, "the_cell's_moment_μB": 0, "highest_filled_orbital": {"eV": -0.06, "percent_on_the_guest": 0}, "lowest_empty_orbital": {"eV": 1.15, "percent_on_the_guest": 1}}, "+2": {"nearest_atoms_Å": {"Se": [2.26, 2.3, 2.32], "Sb": [2.6]}, "largest_move_of_a_host_atom_Å": 1.74, "the_cell's_moment_μB": 0, "highest_filled_orbital": {"eV": -0.12, "percent_on_the_guest": 0}, "lowest_empty_orbital": {"eV": 1.63, "percent_on_the_guest": 2}}, "-1": {"nearest_atoms_Å": {"Se": [2.21], "Sb": [2.57, 2.64, 2.64]}, "largest_move_of_a_host_atom_Å": 1.51, "the_cell's_moment_μB": 1, "moment_on_the_guest_μB": 0.15, "highest_filled_orbital": {"eV": 0.5, "percent_on_the_guest": 12}, "lowest_empty_orbital": {"eV": 0.96}}}}, "DD-RSH-CAM": {"moments_and_shares": "Hirshfeld's and Voronoi's, in our DFT code", "by_charge": {"+4": {"nearest_atoms_Å": {"Se": [2.23, 2.28, 2.29, 2.3]}, "largest_move_of_a_host_atom_Å": 0.51, "the_cell's_moment_μB": 0, "highest_filled_orbital": {"eV": -0.08, "percent_on_the_guest": 0}, "lowest_empty_orbital": {"eV": 1.08, "percent_on_the_guest": 2}}, "+2": {"nearest_atoms_Å": {"Se": [2.26, 2.3, 2.32], "Sb": [2.6]}, "largest_move_of_a_host_atom_Å": 1.74, "the_cell's_moment_μB": 0, "highest_filled_orbital": {"eV": -0.13, "percent_on_the_guest": 0}, "lowest_empty_orbital": {"eV": 1.55, "percent_on_the_guest": 2}}, "-1": {"nearest_atoms_Å": {"Se": [2.22], "Sb": [2.58, 2.65, 2.65]}, "largest_move_of_a_host_atom_Å": 1.51, "the_cell's_moment_μB": 1, "moment_on_the_guest_μB": 0.15, "highest_filled_orbital": {"eV": 0.49, "percent_on_the_guest": 13}, "lowest_empty_orbital": {"eV": 0.94}}}}}, "structure": {"host": {"relaxed_in": "r²SCAN+rVV10", "relaxed_by": "our DFT code", "cell": {"a": 12.011, "b": 3.989, "c": 11.609}, "sites": [["Sb", "4c", 0.0304, 0.25, 0.171], ["Sb", "4c", 0.3552, 0.25, 0.9615], ["Se", "4c", 0.0531, 0.25, 0.6286], ["Se", "4c", 0.2104, 0.25, 0.3061], ["Se", "4c", 0.3721, 0.25, 0.5542]], "starting_structure": "a measured one from the Crystallography Open Database"}, "defect_in_r²SCAN+rVV10": {"supercell_vectors_Å": [[0.0, 0.0, -11.609], [0.0, -11.966, 0.0], [-12.011, 0.0, 0.0]], "the_16_nearest_atoms_from_the_guest_by_charge_Å": {"+4": [["Se", 2.15, 0.0, -0.62], ["Se", -1.56, -0.05, -1.67], ["Se", -0.52, 1.91, 1.15], ["Se", -0.52, -1.91, 1.18], ["Sb", -2.85, -2.11, -0.23], ["Sb", -2.89, 2.08, -0.22], ["Sb", -1.44, 0.02, 3.34], ["Sb", 1.19, 2.02, -2.87], ["Sb", 1.2, -2.04, -2.87], ["Sb", 3.31, -1.97, 1.54], ["Sb", 3.32, 2.01, 1.56], ["Se", -3.71, 0.01, 2.04], ["Se", -1.6, 3.97, -1.63], ["Se", -1.57, -4.02, -1.64], ["Se", 0.4, 0.0, -4.63], ["Se", 2.31, 3.99, -0.85]], "+2": [["Se", 1.86, 0.73, 1.08], ["Se", 0.76, -1.34, -1.71], ["Se", -1.18, -1.2, 1.62], ["Sb", -1.55, 1.82, -0.98], ["Sb", 1.16, -1.42, 2.93], ["Sb", -0.41, -3.41, -0.52], ["Se", 0.81, 2.79, -1.92], ["Se", -1.34, 2.71, 2.0], ["Se", 1.83, -3.35, 1.06], ["Se", -2.25, 0.77, -3.3], ["Sb", 1.06, 2.71, 2.99], ["Se", -4.22, 0.7, -0.23], ["Sb", -2.45, 0.79, 3.84], ["Sb", 3.56, 0.72, -2.88], ["Sb", -0.94, -1.34, -4.53], ["Sb", -0.29, 4.78, -0.57]], "-1": [["Se", 0.72, -0.03, -2.1], ["Sb", -2.56, -0.04, 0.37], ["Sb", 1.25, -1.94, 1.32], ["Sb", 1.23, 1.98, 1.29], ["Se", -1.11, 2.03, 2.46], ["Se", -1.1, -2.03, 2.48], ["Se", 2.09, 0.01, 3.14], ["Se", -3.03, 1.93, -1.44], ["Sb", -0.9, 1.99, -3.21], ["Se", -3.03, -1.98, -1.45], ["Sb", -0.9, -2.07, -3.19], ["Se", 0.17, 3.9, -0.66], ["Se", 3.97, 0.01, 0.08], ["Se", 0.18, -3.92, -0.66], ["Sb", -2.21, 3.94, 0.36], ["Sb", -0.15, 0.01, 4.59]]}}}, "notes": {"on all the methods": ["Charges from +4 to −1 were calculated, in a supercell of 60 atoms whose images lie 11.6 Å apart. There, at one mean-value k-point, away from Γ, VASP relaxed 186 defect structures with PBEsol, and then, with r²SCAN+rVV10, the best at each charge that the defect held. A relaxation stops, often at its first step in the second functional, once it is predicted to gain under 4 meV more in the first or 8 meV in the second (16 after its first step), and that gain is counted. One that runs out of steps may have up to 50 meV left. The size correction (after Kumagai and Oba) uses a static permittivity of 13 to 109 by axis. Of the structures in PBEsol, 120 began from random places, at charges of +4, +3, +2, +1 and 0, and 21 of these came to no usable end. An earlier best structure at each such charge was also relaxed further in PBEsol, towards a tolerance of 0.2 meV. Where PBEsol left other forms near the best there, the lowest few were relaxed in r²SCAN+rVV10 too. Last, nine in PBEsol began from the best structure of a nearby charge. That stage found no clearly lower state that is counted. Since the first supercell's size can decide between close structures, two more of them, at charges of +2 and 0, were relaxed in r²SCAN+rVV10 in a larger one too. So were two that came of relaxing a winner's structure at a nearby charge in the first supercell, at charges of +2 and +1. For the charge 0 such a structure lies 0.21 eV (15% of HSE06's gap) below the earlier choice there, and 0.12 eV above it in the first supercell. It takes that one's place in both cells. Unless it was supplied later, a structure that was replaced didn't go on to the hybrids, in which it could be the lower. After all that, one more structure was supplied, since other runs of ours suggested a lower state or a further stable charge. At −1 there was one that we had reached by relaxations, at this charge or others, from a structure that our searches by DFT had found for another guest in this crystal. That one was relaxed in r²SCAN+rVV10 in the first supercell and, if it was sound there, in the larger one, which decides. At −1 it gave the only state that the defect holds by itself in r²SCAN+rVV10. This study's search in PBEsol hadn't reached −1. Each form that we had reached so was also tried in PBEsol at any nearby charge where it seemed promising, and only the best were supplied.", "But for what was supplied, only its likeliest places and some random ones were calculated, so a lower one may have been missed.", "A guest that takes a host atom's site, and leaves that atom between the others, can count as this defect too, but the search often misses such forms. The values aren't compared with those of the two as separate defects, which may cost less.", "Only the nearest neighbours are listed, so longer bonds may be left out.", "Every value leaves out spin–orbit coupling, which in r²SCAN+rVV10 narrows the host's gap by 0.09 eV (8%).", "The host was relaxed with its symmetry kept. On a coarser k-mesh that both codes took, VASP's gap with the supercell's PAW files differs from our DFT code's in HSE06 by −0.030 eV (−2.1%), and in DD-RSH-CAM by −0.054 eV (−4.0%). The conduction-band bottom is set by our DFT code's gap, so depths below it from VASP's cells would change by as much against VASP's own.", "DD-RSH-CAM's share of exact exchange comes from the electronic permittivity in r²SCAN, and wasn't made self-consistent. Fitted to the screening in the random-phase approximation on r²SCAN's bands, its inverse range is 1.19 Å⁻¹.", "The search can still miss a lower structure. In 91 settled defects of a random sample, twelve further random starting structures at each charge that they held lowered the least energy at some Fermi level by over 0.1 eV in 11, in r²SCAN's first supercell. The median of those falls was 0.4 eV (17% of the gap), and the largest 1.9 eV. Counting unstable charges too, 27 of 424 states fell by over 0.1 eV. This record's search had one more round than was tested there, and how often that still misses a structure wasn't measured.", "To scale any error here, 0.1 eV is 7.1% of this crystal's gap in HSE06. The tests and other runs of ours that the methods' notes cite mostly used earlier builds of the programs."], "on r²SCAN+rVV10": ["Aligned by the mean electrostatic potential, HSE06's valence-band top lies 0.21 eV below r²SCAN+rVV10's, and its conduction-band bottom 0.12 eV above r²SCAN+rVV10's, whose gap is 1.09 eV with the supercell's settings. Unless it is said below, a deep level stays put while those edges move, so its depth changes by that edge's shift.", "With r²SCAN+rVV10, VASP also relaxed the states that are stable or nearly so in a larger supercell, of 120 atoms whose images lie 16.7 Å apart, and corrected them likewise. That changed their energies by +0.06 eV at +4, +0.04 eV at +3, −0.09 eV at +2, −0.10 eV at +1, −0.03 eV at 0 and 0.00 eV at −1. In that cell they and the perfect crystal were last relaxed with four k-points in place of one, which by itself changed their energies by up to 0.01 eV, except that a state with a trapped or a widely spread carrier kept one, and takes that change from a state without it. The results include those changes, while the structures and the relaxation that follows a capture are the first cell's. Any other charge takes the change of the nearest one that was repeated, or of that one's earlier structure where the larger cell chose another. Counting from the valence-band top, and with the structures that the larger cell chose, the first cell alone gave (+4/+2) at 0.51 eV; (+2/−1) at 1.25 eV.", "The level (+4/+2) takes more than one electron at once (negative U), and there the charge +3 lies 0.26 eV higher. The level (+2/−1) takes more than one electron at once (negative U), and there the charge +1 lies 0.12 eV higher by a hydrogen-like estimate and 0 lies 0.08 eV higher.", "At a charge of +2, it has 3 Se at 2.27 to 2.33 Å and 1 Sb at 2.58 Å, and one Sb atom has moved 1.7 Å away from it. At a charge of +4, it has 4 Se at 2.23 to 2.30 Å. At a charge of −1, with one unpaired electron and 59% of the atoms' spin on one Si, four Se and two Sb, it has 1 Se at 2.22 Å and 3 Sb at 2.58 to 2.66 Å, and one Se atom has moved 1.5 Å away from it.", "At a charge of 0 it or the atoms near it can rearrange, but the best such structure that was found misses being stable by 0.08 eV where it comes nearest: it has 3 Se at 2.31 to 2.72 Å and 1 Sb at 2.63 Å, and one Sb atom has moved 1.2 Å away from it.", "From its element at 0 K, whatever else that would form, it costs 0.54 eV less.", "At a charge of +4 the defect can capture an electron from the conduction-band bottom, which frees 0.71 eV. The atoms then move, by 3.6 amu^½ Å in mass-weighted distance, and give 0.23 eV to phonons, so the emission peaks at 0.48 eV. Of that relaxation, 0.08 eV is the correction for the cell's size, mostly for the ions' polarisation beyond it. The motion and its forces are only those within the cell. By the forces that set off that motion, the phonons' mean energy is 12 meV, and so the Huang–Rhys factor is 19. That makes the band 0.12 eV wide at half its height in the cold, and 0.26 eV at 300 K. The two states' parabolas cross 0.26 eV up, which is the classical barrier to capture without light. Any error in HSE06's gap passes into these energies. This capture is at the level (+4/+3), 0.70 eV above the valence-band top and 0.71 eV below the conduction-band bottom. That isn't among the levels above, since the state at a charge of +3 misses being stable by 0.26 eV where it comes nearest. In that state, with one unpaired electron and 43% of the atoms' spin on one Sb, it has 4 Se at 2.25 to 2.31 Å. Stiff modes rule the phonons' mean energy, so the Huang–Rhys factor is a lower bound. In our tests of an earlier version of this method in GaN, emission peaks were 0.15 to 0.9 eV too low, or 4 to 26% of its gap.", "The study stops at a charge of −1, though the defect may have room for more electrons. So a level may be missing, and the formation energy too high where the Fermi level is high.", "With the Fermi level less than 0.42 eV above the valence-band top its energy is below zero, so it would form until it had pushed the Fermi level back.", "The chemical potentials rest on energies at 0 K in r²SCAN+rVV10, by our DFT code, of the elements, the host and any competing phases, each relaxed within its symmetry and searched for lower magnetic states in small cells. Those phases were picked from lists of known and predicted crystals by earlier calculations and learned potentials' estimates, so one may have been missed. Unmeasured cells that seem to be only the host with a little of the guest weren't counted."], "on HSE06": ["Our DFT code then relaxed the perfect cell and six of the defect's structures in HSE06, on the same lattice but without dispersion forces. The perfect cell's atoms moved by up to 0.03 Å, which gained 0.14 eV, and the defect's structures were given the same moves beforehand. The valence-band top and the gap of 1.44 eV are HSE06's by our DFT code for the crystal's own cell, whose atoms were relaxed likewise, but on a k-mesh and with its symmetry kept. That widened the gap by 0.03 eV.", "At each structure's end our DFT code searched for a lower electronic state, with the net spin free. The atoms were held in that search, so it can miss a state that is lower only once they have moved. For the states that count it found none more than 0.03 eV lower.", "Last, this hybrid relaxed the defect straight from each supplied structure. At −1 that gave the state that counts, whose gain on relaxing is from there.", "With r²SCAN+rVV10, VASP also relaxed the states that are stable or nearly so in a larger supercell, of 120 atoms whose images lie 16.7 Å apart, and corrected them likewise. That changed their energies by +0.06 eV at +4, +0.04 eV at +3, −0.09 eV at +2, −0.10 eV at +1, −0.03 eV at 0 and 0.00 eV at −1. In that cell they and the perfect crystal were last relaxed with four k-points in place of one, which by itself changed their energies by up to 0.01 eV, except that a state with a trapped or a widely spread carrier kept one, and takes that change from a state without it. HSE06 wasn't run in that cell, and its energies at those charges are given the same changes. Any other charge takes the change of the nearest one that was repeated, or of that one's earlier structure where the larger cell chose another.", "As the Fermi level rises through the gap, the defect's charge goes from +4 to +2, then −1. (+4/+2) lies 0.45 eV above the valence-band top and 1.00 eV below the conduction-band bottom. It takes more than one electron at once (negative U), and there the charge +3 lies 0.32 eV higher. (+2/−1) lies 1.38 eV above the valence-band top and 0.06 eV below the conduction-band bottom. It takes more than one electron at once, but there the charge +1 lies 0.06 eV higher by a hydrogen-like estimate and 0 lies 0.03 eV higher, so near that a negative U isn't shown.", "Counting from the valence-band top, the study from r²SCAN+rVV10's energies, in HSE06's gap of 1.41 eV on r²SCAN's structure, has (+4/+2) at 0.44 eV; (+2/−1) at 1.28 eV.", "At a charge of +2, it has 3 Se at 2.26 to 2.32 Å and 1 Sb at 2.60 Å, and one Sb atom has moved 1.7 Å away from it. At a charge of +4, it has 4 Se at 2.22 to 2.29 Å. At a charge of −1, with one unpaired electron and 55% of the atoms' spin on one Si, two Sb and three Se, it has 1 Se at 2.21 Å and 3 Sb at 2.57 to 2.64 Å, and one Se atom has moved 1.5 Å away from it.", "At a charge of 0 it can rearrange, but the best such structure that was found misses being stable by 0.03 eV where it comes nearest: it has 2 Se at 2.28 to 2.31 Å and 1 Sb at 2.58 Å, and one Sb atom has moved 1.1 Å away from it.", "The defect's own relaxation in HSE06 gained 0.04 eV at +4, 0.04 eV at +3, 0.03 eV at +2, 0.03 eV at +1, 0.08 eV at 0 and 0.03 eV at −1.", "The following capture's numbers are only for information, and aren't settled, since one of its two states isn't counted as stable. At a charge of +3 the defect can capture a hole from the valence-band top, which frees 0.77 eV. The atoms then move, by 4.1 amu^½ Å in mass-weighted distance, and give 0.18 eV to phonons, so the emission peaks at 0.58 eV. Of that relaxation, 0.04 eV is the correction for the cell's size, mostly for the ions' polarisation beyond it. The motion and its forces are only those within the cell. By the forces that set off that motion, the phonons' mean energy is 12 meV, and so the Huang–Rhys factor is 15. That makes the band 0.11 eV wide at half its height in the cold, and 0.23 eV at 300 K. The two states' parabolas cross 0.47 eV up, which is the classical barrier to capture without light. Any error in HSE06's gap passes into these energies. This capture is at the level (+4/+3), 0.77 eV above the valence-band top and 0.68 eV below the conduction-band bottom. That isn't among the levels above, since the state at a charge of +3 misses being stable by 0.32 eV where it comes nearest. In that state, with one unpaired electron and 43% of the atoms' spin on one Sb, it has 4 Se at 2.23 to 2.29 Å.", "The study stops at a charge of −1, though the defect may have room for more electrons. So a level may be missing where the Fermi level is high.", "The level (+2/−1) lies so near the conduction-band bottom that the charge −1 may not be stable."], "on DD-RSH-CAM": ["Our DFT code then relaxed the perfect cell and six of the defect's structures in DD-RSH-CAM, on the same lattice but without dispersion forces. The perfect cell's atoms moved by up to 0.03 Å, which gained 0.07 eV, and the defect's structures were given the same moves beforehand. The valence-band top and the gap of 1.37 eV are DD-RSH-CAM's by our DFT code for the crystal's own cell, whose atoms were relaxed likewise, but on a k-mesh and with its symmetry kept. That widened the gap by 0.02 eV. DD-RSH-CAM's share of exact exchange falls from 100% at short range to 7% at long range, which is the inverse of the crystal's electronic permittivity, and is half way between at 0.4 Å.", "At each structure's end our DFT code searched for a lower electronic state, with the net spin free. The atoms were held in that search, so it can miss a state that is lower only once they have moved. For the states that count it found none more than 0.03 eV lower.", "Last, this hybrid relaxed the defect straight from each supplied structure. At −1 that gave the state that counts, whose gain on relaxing is from there.", "With r²SCAN+rVV10, VASP also relaxed the states that are stable or nearly so in a larger supercell, of 120 atoms whose images lie 16.7 Å apart, and corrected them likewise. That changed their energies by +0.06 eV at +4, +0.04 eV at +3, −0.09 eV at +2, −0.10 eV at +1, −0.03 eV at 0 and 0.00 eV at −1. In that cell they and the perfect crystal were last relaxed with four k-points in place of one, which by itself changed their energies by up to 0.01 eV, except that a state with a trapped or a widely spread carrier kept one, and takes that change from a state without it. DD-RSH-CAM wasn't run in that cell, and its energies at those charges are given the same changes. Any other charge takes the change of the nearest one that was repeated, or of that one's earlier structure where the larger cell chose another.", "As the Fermi level rises through the gap, the defect's charge goes from +4 to +2, then −1. (+4/+2) lies 0.42 eV above the valence-band top and 0.95 eV below the conduction-band bottom. It takes more than one electron at once (negative U), and there the charge +3 lies 0.30 eV higher. (+2/−1) lies 1.32 eV above the valence-band top and 0.05 eV below the conduction-band bottom. It takes more than one electron at once, but there the charge +1 lies 0.04 eV higher by a hydrogen-like estimate and 0 lies 0.04 eV higher, so near that a negative U isn't shown.", "Counting from the valence-band top, the study from r²SCAN+rVV10's energies, in HSE06's gap of 1.4 eV, has (+4/+2) at 0.44 eV; (+2/−1) at 1.28 eV. That puts (+4/+2) 0.97 eV and (+2/−1) 0.13 eV below HSE06's conduction-band bottom.", "At a charge of +2, it has 3 Se at 2.26 to 2.32 Å and 1 Sb at 2.60 Å, and one Sb atom has moved 1.7 Å away from it. At a charge of +4, it has 4 Se at 2.23 to 2.30 Å. At a charge of −1, with one unpaired electron and 54% of the atoms' spin on one Si, two Sb and three Se, it has 1 Se at 2.22 Å and 3 Sb at 2.58 to 2.65 Å, and one Se atom has moved 1.5 Å away from it.", "At a charge of 0 it can rearrange, but the best such structure that was found misses being stable by 0.04 eV where it comes nearest: it has 3 Se at 2.31 to 2.75 Å and 1 Sb at 2.62 Å, and one Sb atom has moved 1.2 Å away from it.", "The defect's own relaxation in DD-RSH-CAM gained 0.03 eV at +4, 0.03 eV at +3, 0.02 eV at +2, 0.02 eV at +1, 0.02 eV at 0 and 0.02 eV at −1.", "The following capture's numbers are only for information, and aren't settled, since one of its two states isn't counted as stable. At a charge of +3 the defect can capture a hole from the valence-band top, which frees 0.73 eV. The atoms then move, by 3.9 amu^½ Å in mass-weighted distance, and give 0.16 eV to phonons, so the emission peaks at 0.56 eV. Of that relaxation, 0.05 eV is the correction for the cell's size, mostly for the ions' polarisation beyond it. The motion and its forces are only those within the cell. By the forces that set off that motion, the phonons' mean energy is 12 meV, and so the Huang–Rhys factor is 14. That makes the band 0.10 eV wide at half its height in the cold, and 0.22 eV at 300 K. The two states' parabolas cross 0.48 eV up, which is the classical barrier to capture without light. Any error in DD-RSH-CAM's gap passes into these energies. This capture is at the level (+4/+3), 0.73 eV above the valence-band top and 0.65 eV below the conduction-band bottom. That isn't among the levels above, since the state at a charge of +3 misses being stable by 0.30 eV where it comes nearest. In that state, with one unpaired electron and 39% of the atoms' spin on one Sb, it has 4 Se at 2.24 to 2.30 Å.", "The study stops at a charge of −1, though the defect may have room for more electrons. So a level may be missing where the Fermi level is high.", "The level (+2/−1) lies so near the conduction-band bottom that the charge −1 may not be stable."]}, "run_times": ["HSE06 single point, with a search for lower states, in our DFT code, 2 runs (60 to 61 atoms): 107 to 223 s each on 8 vCPUs (AMD EPYC).", "HSE06 relaxation, with a search for lower states, in our DFT code, 6 runs (60 to 61 atoms): 258 to 1,274 s each on 8 vCPUs (AMD EPYC, Intel Xeon).", "HSE06 band edges of the host in our DFT code (20 atoms): 21 s on 16 vCPUs (AMD EPYC).", "HSE06 relaxation of the host's own cell in our DFT code (20 atoms): 90 s on 8 vCPUs (AMD EPYC).", "HSE06 band edges of the host in our DFT code (20 atoms): 42 s on 8 vCPUs (Intel Xeon).", "DD-RSH-CAM single point, with a search for lower states, in our DFT code, 2 runs (60 to 61 atoms): 271 to 371 s each on 8 vCPUs (AMD EPYC, Intel Xeon).", "DD-RSH-CAM relaxation, with a search for lower states, in our DFT code, 6 runs (60 to 61 atoms): 269 to 1,047 s each on 8 vCPUs (AMD EPYC, Intel Xeon).", "DD-RSH-CAM band edges of the host in our DFT code (20 atoms): 33 s on 16 vCPUs (AMD EPYC).", "DD-RSH-CAM relaxation of the host's own cell in our DFT code (20 atoms): 147 s on 8 vCPUs (AMD EPYC).", "DD-RSH-CAM band edges of the host in our DFT code (20 atoms): 92 s on 8 vCPUs (AMD EPYC).", "HSE06 relaxation, with a search for lower states, in our DFT code (61 atoms): 27 s on one H100.", "DD-RSH-CAM relaxation, with a search for lower states, in our DFT code (61 atoms): 34 s on one H100.", "HSE06 single point of a reference in our DFT code (2 atoms): 7 s on 8 vCPUs (AMD EPYC).", "r²SCAN+rVV10 single point, with a search for lower states, in our DFT code, 4 runs (60 to 61 atoms): 104 to 512 s each on 8 vCPUs (Intel Xeon).", "r²SCAN+rVV10 single point of a reference in our DFT code (2 atoms): 3 s on 8 vCPUs (AMD EPYC)."]}